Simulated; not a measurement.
{"material": "amorphous Al₀.₇Nb₀.₃O₁.₈ on 4H-SiC", "family": "amorphous insulators on GaN and silicon carbide", "design": {"channel": "4H-SiC", "host": "Al", "guest": "Nb", "share": 0.3, "nitrogen": 0}, "what": "one periodic stack of amorphous Al₀.₇Nb₀.₃O₁.₈ and 4H-SiC(0001), with two interfaces", "formula": "Al28Nb12C120H24O84Si120", "method": "Quenched from the melt with the learned potential PET-MAD, and partly relaxed in r²SCAN with the channel's inner planes held. The barriers use this stack's line-up, HSE06 edges for the channel, and dielectric-dependent PBE0 edges for the vibrating glass. The channel is two mirrored halves, whose backs are capped with hydrogen and face each other across a gap.", "check_against_measurements": {"summary": "Barriers for holes were compared with 18 photoemission values from three groups, mostly of simple oxides on GaN. A change of insulator within one group's values was 0.63 eV off, against 1.03 eV for predicting no change, but among the metal oxides alone it was hardly better than predicting no change. Barriers for electrons failed the same check (1.6 eV off, no better than no change), and oxynitrides, the interface's own dipole and the other properties are unchecked.", "properties": {"barrier for holes": {"bar": "missed, with an error in a change of 0.63 eV, where 0.5 was allowed and predicting no change gives 1.03", "least_change_taken_as_resolved": "0.65 eV"}}, "failed": {"barrier for electrons": "an error in a change of 1.63 eV, against a bar of 0.50 and 1.60 for predicting no change"}}, "known_limit": "Against 12 measured cases on GaN and SiC, ten of this method's conduction edges were within about 0.8 eV, as often high as low. MgO's was about 3 eV too low, and that of an oxide of Al and Ti 1.5 eV too high. So a change in the barrier for electrons between insulators was no better than predicting none.", "caveats": ["By our own rule, a cell is partly crystallised if its cations' strongest Bragg peak is over half a perfect crystal's. Glassy ones have 0.15 to 0.4 of it, and some lie between.", "The hybrid's gaps of these glasses can miss those of real films by about 2 eV either way. Silica's is 9.9 eV against a measured 8.9 (Afanas'ev and Stesmans, 2000), and MgO's barriers on GaN are 2.3 eV for holes and 0.1 for electrons, against a measured 1.2 and 2.8 (Supardan and colleagues, 2019)."], "against_photoemission": "This very pair wasn't compared. In the check's Al₂O₃ on 4H-SiC, the insulator's conduction edge over the channel's valence edge is 0.82 eV below one group's measured value, and the barrier for holes is 0.71 eV above one group's measured value. This design may miss by another amount.", "quench_ps": 13.8, "partly_crystallised": false, "strongest_bragg_peak_of_the_cations": 0.269, "barriers_ev": {"electrons": 0.685, "holes": 2.171}, "r2scan_gap_at_one_k_point_ev": 0.735, "largest_force_left_ev_angstrom": 0.139, "structure_from_learned_potential": {"lattice_angstrom": [[9.228, 5.328, 0.0], [-9.228, 5.328, 0.0], [0.0, 0.0, 47.57]], "sites_fractional": [["Si", 0.0038, 0.5022, 0.5753], ["Si", 0.1667, 0.8324, 0.5753], ["Si", 0.9986, 0.0022, 0.5757], ["Si", 0.1672, 0.3348, 0.5745], ["Si", 0.3329, 0.6664, 0.5751], ["Si", 0.3373, 0.1673, 0.5753], ["Si", 0.4989, 0.4975, 0.5756], ["Si", 0.6701, 0.8324, 0.5772], ["Si", 0.4986, 0.9986, 0.5751], ["Si", 0.6679, 0.3331, 0.5766], ["Si", 0.837, 0.6713, 0.5775], ["Si", 0.8346, 0.1692, 0.5758], ["C", 0.1677, 0.6673, 0.5618], ["C", 0.3328, 0.9991, 0.5623], ["C", 0.1685, 0.1675, 0.5632], ["C", 0.3339, 0.5008, 0.5623], ["C", 0.5019, 0.8327, 0.5636], ["C", 0.503, 0.3336, 0.5623], ["C", 0.6681, 0.6651, 0.5636], ["C", 0.8327, 0.0018, 0.5626], ["C", 0.6667, 0.1665, 0.5631], ["C", 0.835, 0.5021, 0.5643], ["C", 0.0009, 0.8358, 0.563], ["C", 0.0008, 0.3348, 0.5622], ["Si", 0.1667, 0.6666, 0.5227], ["Si", 0.333, 0.9998, 0.5229], ["Si", 0.1668, 0.1665, 0.5232], ["Si", 0.3334, 0.5003, 0.5228], ["Si", 0.5006, 0.8332, 0.5234], ["Si", 0.5009, 0.3335, 0.523], ["Si", 0.6672, 0.6663, 0.5236], ["Si", 0.8329, 0.0002, 0.5232], ["Si", 0.6666, 0.1666, 0.5232], ["Si", 0.8332, 0.5006, 0.5237], ["Si", 0.9998, 0.8337, 0.5232], ["Si", 0.0001, 0.3336, 0.5228], ["C", 0.1667, 0.5, 0.51], ["C", 0.3333, 0.8333, 0.51], ["C", 0.1667, 1.0, 0.51], ["C", 0.3333, 0.3333, 0.51], ["C", 0.5, 0.6667, 0.51], ["C", 0.5, 0.1667, 0.51], ["C", 0.6667, 0.5, 0.51], ["C", 0.8333, 0.8333, 0.51], ["C", 0.6667, 1.0, 0.51], ["C", 0.8333, 0.3333, 0.51], ["C", 0.0, 0.6667, 0.51], ["C", 0.0, 0.1667, 0.51], ["Si", 0.1667, 0.5, 0.4702], ["Si", 0.3333, 0.8333, 0.4702], ["Si", 0.1667, 1.0, 0.4702], ["Si", 0.3333, 0.3333, 0.4702], ["Si", 0.5, 0.6667, 0.4702], ["Si", 0.5, 0.1667, 0.4702], ["Si", 0.6667, 0.5, 0.4702], ["Si", 0.8333, 0.8333, 0.4702], ["Si", 0.6667, 1.0, 0.4702], ["Si", 0.8333, 0.3333, 0.4702], ["Si", 0.0, 0.6667, 0.4702], ["Si", 0.0, 0.1667, 0.4702], ["C", 0.1667, 0.6667, 0.457], ["C", 0.3333, 0.0, 0.457], ["C", 0.1667, 0.1667, 0.457], ["C", 0.3333, 0.5, 0.457], ["C", 0.5, 0.8333, 0.457], ["C", 0.5, 0.3333, 0.457], ["C", 0.6667, 0.6667, 0.457], ["C", 0.8333, 0.0, 0.457], ["C", 0.6667, 0.1667, 0.457], ["C", 0.8333, 0.5, 0.457], ["C", 0.0, 0.8333, 0.457], ["C", 0.0, 0.3333, 0.457], ["Si", 0.1667, 0.6667, 0.4173], ["Si", 0.3333, 0.0, 0.4173], ["Si", 0.1667, 0.1667, 0.4173], ["Si", 0.3333, 0.5, 0.4173], ["Si", 0.5, 0.8333, 0.4173], ["Si", 0.5, 0.3333, 0.4173], ["Si", 0.6667, 0.6667, 0.4173], ["Si", 0.8333, 0.0, 0.4173], ["Si", 0.6667, 0.1667, 0.4173], ["Si", 0.8333, 0.5, 0.4173], ["Si", 0.0, 0.8333, 0.4173], ["Si", 0.0, 0.3333, 0.4173], ["C", 1.0, 0.5, 0.4042], ["C", 0.1667, 0.8333, 0.4042], ["C", 0.0, 0.0, 0.4042], ["C", 0.1667, 0.3333, 0.4042], ["C", 0.3333, 0.6667, 0.4042], ["C", 0.3333, 0.1667, 0.4042], ["C", 0.5, 0.5, 0.4042], ["C", 0.6667, 0.8333, 0.4042], ["C", 0.5, 1.0, 0.4042], ["C", 0.6667, 0.3333, 0.4042], ["C", 0.8333, 0.6667, 0.4042], ["C", 0.8333, 0.1667, 0.4042], ["Si", 1.0, 0.5, 0.3644], ["Si", 0.1667, 0.8333, 0.3644], ["Si", 0.0, 0.0, 0.3644], ["Si", 0.1667, 0.3333, 0.3644], ["Si", 0.3333, 0.6667, 0.3644], ["Si", 0.3333, 0.1667, 0.3644], ["Si", 0.5, 0.5, 0.3644], ["Si", 0.6667, 0.8333, 0.3644], ["Si", 0.5, 1.0, 0.3644], ["Si", 0.6667, 0.3333, 0.3644], ["Si", 0.8333, 0.6667, 0.3644], ["Si", 0.8333, 0.1667, 0.3644], ["C", 0.1667, 0.6667, 0.3511], ["C", 0.3333, 0.0, 0.3511], ["C", 0.1667, 0.1667, 0.3511], ["C", 0.3333, 0.5, 0.3511], ["C", 0.5, 0.8333, 0.3511], ["C", 0.5, 0.3333, 0.3511], ["C", 0.6667, 0.6667, 0.3511], ["C", 0.8333, 0.0, 0.3511], ["C", 0.6667, 0.1667, 0.3511], ["C", 0.8333, 0.5, 0.3511], ["C", 0.0, 0.8333, 0.3511], ["C", 0.0, 0.3333, 0.3511], ["H", 0.1667, 0.6667, 0.3286], ["H", 0.3333, 0.0, 0.3286], ["H", 0.1667, 0.1667, 0.3286], ["H", 0.3333, 0.5, 0.3286], ["H", 0.5, 0.8333, 0.3286], ["H", 0.5, 0.3333, 0.3286], ["H", 0.6667, 0.6667, 0.3286], ["H", 0.8333, 0.0, 0.3286], ["H", 0.6667, 0.1667, 0.3286], ["H", 0.8333, 0.5, 0.3286], ["H", 0.0, 0.8333, 0.3286], ["H", 0.0, 0.3333, 0.3286], ["Si", 0.9946, 0.5007, 0.9979], ["Si", 0.1674, 0.8365, 0.0011], ["Si", 0.0048, 0.0067, 0.0002], ["Si", 0.168, 0.3405, 0.9997], ["Si", 0.336, 0.6715, 0.0008], ["Si", 0.3344, 0.1687, 0.999], ["Si", 0.5011, 0.5054, 0.9996], ["Si", 0.6745, 0.8393, 0.999], ["Si", 0.5, 0.0015, 0.0], ["Si", 0.6633, 0.3332, 0.9992], ["Si", 0.8358, 0.6711, 0.0002], ["Si", 0.8349, 0.1734, 0.9982], ["C", 0.1647, 0.6669, 0.0123], ["C", 0.3338, 0.0025, 0.0135], ["C", 0.1701, 0.1723, 0.0125], ["C", 0.3351, 0.5051, 0.014], ["C", 0.5042, 0.8369, 0.0127], ["C", 0.4992, 0.3355, 0.0123], ["C", 0.6695, 0.6701, 0.013], ["C", 0.8379, 0.0075, 0.0126], ["C", 0.666, 0.1684, 0.0128], ["C", 0.8309, 0.5012, 0.0125], ["C", 0.0016, 0.8374, 0.0138], ["C", 0.0001, 0.3386, 0.0125], ["Si", 0.1657, 0.6657, 0.0526], ["Si", 0.3335, 0.0007, 0.053], ["Si", 0.1673, 0.1677, 0.0526], ["Si", 0.3336, 0.5009, 0.0531], ["Si", 0.5012, 0.834, 0.0527], ["Si", 0.4998, 0.3335, 0.0525], ["Si", 0.6672, 0.6672, 0.0527], ["Si", 0.8342, 0.0017, 0.0525], ["Si", 0.6667, 0.1668, 0.0525], ["Si", 0.8328, 0.4999, 0.0525], ["Si", 0.0, 0.834, 0.0532], ["Si", 0.9998, 0.3345, 0.0524], ["C", 0.1667, 0.5, 0.066], ["C", 0.3333, 0.8333, 0.066], ["C", 0.1667, 1.0, 0.066], ["C", 0.3333, 0.3333, 0.066], ["C", 0.5, 0.6667, 0.066], ["C", 0.5, 0.1667, 0.066], ["C", 0.6667, 0.5, 0.066], ["C", 0.8333, 0.8333, 0.066], ["C", 0.6667, 1.0, 0.066], ["C", 0.8333, 0.3333, 0.066], ["C", 0.0, 0.6667, 0.066], ["C", 0.0, 0.1667, 0.066], ["Si", 0.1667, 0.5, 0.1059], ["Si", 0.3333, 0.8333, 0.1059], ["Si", 0.1667, 1.0, 0.1059], ["Si", 0.3333, 0.3333, 0.1059], ["Si", 0.5, 0.6667, 0.1059], ["Si", 0.5, 0.1667, 0.1059], ["Si", 0.6667, 0.5, 0.1059], ["Si", 0.8333, 0.8333, 0.1059], ["Si", 0.6667, 1.0, 0.1059], ["Si", 0.8333, 0.3333, 0.1059], ["Si", 0.0, 0.6667, 0.1059], ["Si", 0.0, 0.1667, 0.1059], ["C", 0.1667, 0.6667, 0.1191], ["C", 0.3333, 0.0, 0.1191], ["C", 0.1667, 0.1667, 0.1191], ["C", 0.3333, 0.5, 0.1191], ["C", 0.5, 0.8333, 0.1191], ["C", 0.5, 0.3333, 0.1191], ["C", 0.6667, 0.6667, 0.1191], ["C", 0.8333, 0.0, 0.1191], ["C", 0.6667, 0.1667, 0.1191], ["C", 0.8333, 0.5, 0.1191], ["C", 0.0, 0.8333, 0.1191], ["C", 0.0, 0.3333, 0.1191], ["Si", 0.1667, 0.6667, 0.1588], ["Si", 0.3333, 0.0, 0.1588], ["Si", 0.1667, 0.1667, 0.1588], ["Si", 0.3333, 0.5, 0.1588], ["Si", 0.5, 0.8333, 0.1588], ["Si", 0.5, 0.3333, 0.1588], ["Si", 0.6667, 0.6667, 0.1588], ["Si", 0.8333, 0.0, 0.1588], ["Si", 0.6667, 0.1667, 0.1588], ["Si", 0.8333, 0.5, 0.1588], ["Si", 0.0, 0.8333, 0.1588], ["Si", 0.0, 0.3333, 0.1588], ["C", 1.0, 0.5, 0.1719], ["C", 0.1667, 0.8333, 0.1719], ["C", 0.0, 0.0, 0.1719], ["C", 0.1667, 0.3333, 0.1719], ["C", 0.3333, 0.6667, 0.1719], ["C", 0.3333, 0.1667, 0.1719], ["C", 0.5, 0.5, 0.1719], ["C", 0.6667, 0.8333, 0.1719], ["C", 0.5, 1.0, 0.1719], ["C", 0.6667, 0.3333, 0.1719], ["C", 0.8333, 0.6667, 0.1719], ["C", 0.8333, 0.1667, 0.1719], ["Si", 1.0, 0.5, 0.2117], ["Si", 0.1667, 0.8333, 0.2117], ["Si", 0.0, 0.0, 0.2117], ["Si", 0.1667, 0.3333, 0.2117], ["Si", 0.3333, 0.6667, 0.2117], ["Si", 0.3333, 0.1667, 0.2117], ["Si", 0.5, 0.5, 0.2117], ["Si", 0.6667, 0.8333, 0.2117], ["Si", 0.5, 1.0, 0.2117], ["Si", 0.6667, 0.3333, 0.2117], ["Si", 0.8333, 0.6667, 0.2117], ["Si", 0.8333, 0.1667, 0.2117], ["C", 0.1667, 0.6667, 0.225], ["C", 0.3333, 0.0, 0.225], ["C", 0.1667, 0.1667, 0.225], ["C", 0.3333, 0.5, 0.225], ["C", 0.5, 0.8333, 0.225], ["C", 0.5, 0.3333, 0.225], ["C", 0.6667, 0.6667, 0.225], ["C", 0.8333, 0.0, 0.225], ["C", 0.6667, 0.1667, 0.225], ["C", 0.8333, 0.5, 0.225], ["C", 0.0, 0.8333, 0.225], ["C", 0.0, 0.3333, 0.225], ["H", 0.1667, 0.6667, 0.2475], ["H", 0.3333, 0.0, 0.2475], ["H", 0.1667, 0.1667, 0.2475], ["H", 0.3333, 0.5, 0.2475], ["H", 0.5, 0.8333, 0.2475], ["H", 0.5, 0.3333, 0.2475], ["H", 0.6667, 0.6667, 0.2475], ["H", 0.8333, 0.0, 0.2475], ["H", 0.6667, 0.1667, 0.2475], ["H", 0.8333, 0.5, 0.2475], ["H", 0.0, 0.8333, 0.2475], ["H", 0.0, 0.3333, 0.2475], ["Al", 0.6854, 0.9029, 0.6721], ["Nb", 0.2398, 0.7206, 0.8387], ["O", 0.8514, 0.6444, 0.8087], ["O", 0.0221, 0.8458, 0.6545], ["Al", 0.6367, 0.2685, 0.7607], ["Al", 0.5636, 0.7906, 0.8385], ["O", 0.3639, 0.9244, 0.8409], ["O", 0.4839, 0.9927, 0.9656], ["O", 0.6866, 0.8261, 0.6106], ["O", 0.3192, 0.6623, 0.6099], ["Nb", 0.3193, 0.3192, 0.902], ["O", 0.1857, 0.0853, 0.7473], ["O", 0.8577, 0.6919, 0.9653], ["O", 0.6861, 0.1977, 0.8576], ["O", 0.7469, 0.7667, 0.6672], ["O", 0.1742, 0.1483, 0.9155], ["O", 0.6446, 0.981, 0.7031], ["O", 0.1653, 0.6824, 0.9239], ["O", 0.1812, 0.362, 0.9661], ["Nb", 0.8192, 0.3155, 0.6425], ["O", 0.4936, 0.1709, 0.7378], ["O", 0.2329, 0.0699, 0.6965], ["O", 0.852, 0.1891, 0.6103], ["O", 0.1055, 0.5491, 0.7102], ["Al", 0.3363, 0.5106, 0.9524], ["O", 0.8455, 0.0199, 0.6527], ["O", 0.8911, 0.5209, 0.6547], ["Nb", 0.0925, 0.1236, 0.7192], ["Al", 0.8988, 0.7594, 0.898], ["Al", 0.029, 0.5459, 0.9], ["Al", 0.1883, 0.021, 0.6614], ["O", 0.5859, 0.7545, 0.8714], ["O", 0.9162, 0.3592, 0.9081], ["Al", 0.7859, 0.6994, 0.8374], ["O", 0.3227, 0.3547, 0.8619], ["Al", 0.6607, 0.8637, 0.9], ["O", 0.6098, 0.1851, 0.7946], ["Al", 0.9497, 0.5063, 0.6906], ["O", 0.6562, 0.3206, 0.9644], ["O", 0.9127, 0.7829, 0.8628], ["O", 0.3378, 0.9955, 0.6513], ["O", 0.6036, 0.9494, 0.8181], ["O", 0.7684, 0.0432, 0.8927], ["Nb", 0.4732, 0.3941, 0.8357], ["Nb", 0.3474, 0.3491, 0.6382], ["O", 0.3372, 0.0057, 0.9246], ["O", 0.3773, 0.672, 0.8294], ["O", 0.487, 0.469, 0.8002], ["O", 0.6474, 0.5241, 0.85], ["Al", 0.3202, 0.0585, 0.7282], ["O", 0.1644, 0.8318, 0.9662], ["O", 0.3031, 0.8789, 0.724], ["O", 0.1632, 0.8156, 0.6095], ["O", 0.7046, 0.4608, 0.7651], ["O", 0.3561, 0.176, 0.6095], ["Al", 0.836, 0.8517, 0.632], ["Al", 0.904, 0.7884, 0.6857], ["O", 0.0101, 0.3336, 0.6493], ["Al", 0.8508, 0.8466, 0.9488], ["O", 0.3411, 0.6735, 0.9655], ["O", 0.7007, 0.7838, 0.8187], ["O", 0.3902, 0.6822, 0.7202], ["Al", 0.9951, 0.1633, 0.6335], ["Al", 0.1749, 0.0215, 0.9408], ["O", 0.6867, 0.7385, 0.765], ["O", 0.9196, 0.3897, 0.7866], ["O", 0.037, 0.6868, 0.7557], ["Al", 0.0138, 0.6835, 0.6326], ["O", 0.1202, 0.6694, 0.808], ["Al", 0.1673, 0.4999, 0.6334], ["O", 0.9662, 0.679, 0.7015], ["Al", 0.9341, 0.2632, 0.7627], ["Al", 0.5929, 0.5437, 0.7689], ["O", 0.8626, 0.6962, 0.6124], ["Al", 0.7812, 0.169, 0.7121], ["Nb", 0.6964, 0.9005, 0.7834], ["O", 0.0134, 0.5099, 0.6102], ["O", 0.4919, 0.8391, 0.9166], ["Nb", 0.5537, 0.1022, 0.8296], ["O", 0.9056, 0.6034, 0.9109], ["O", 0.3345, 0.1548, 0.964], ["O", 0.703, 0.847, 0.9656], ["O", 0.775, 0.2472, 0.744], ["O", 0.9395, 0.1689, 0.725], ["O", 0.4673, 0.2961, 0.6553], ["O", 0.0136, 0.9997, 0.9653], ["Al", 0.0088, 0.6874, 0.9444], ["O", 0.2202, 0.3213, 0.7053], ["O", 0.4493, 0.211, 0.833], ["Nb", 0.2815, 0.4809, 0.7304], ["O", 0.4814, 0.9947, 0.6096], ["O", 0.1229, 0.6067, 0.8681], ["O", 0.163, 0.3372, 0.6094], ["O", 0.1756, 0.6696, 0.6508], ["O", 0.1598, 0.1646, 0.6488], ["O", 0.7712, 0.7975, 0.915], ["Nb", 0.9362, 0.5709, 0.7857], ["Al", 0.1264, 0.7126, 0.7239], ["O", 0.4889, 0.5112, 0.9658], ["O", 0.8382, 0.1964, 0.9647], ["O", 0.4722, 0.3061, 0.9148], ["O", 0.8608, 0.079, 0.7776], ["O", 0.5063, 0.8375, 0.6569], ["O", 0.6555, 0.2034, 0.9209], ["O", 0.3223, 0.4818, 0.9164], ["O", 0.9538, 0.9443, 0.7047], ["O", 0.6664, 0.3176, 0.6113], ["O", 0.8286, 0.3155, 0.6879], ["Al", 0.814, 0.319, 0.9438], ["O", 0.44, 0.4806, 0.7455], ["Nb", 0.3563, 0.8321, 0.6382], ["Al", 0.4759, 0.868, 0.7268], ["Al", 0.7578, 0.196, 0.8925], ["O", 0.3052, 0.4824, 0.653], ["O", 0.0269, 0.8577, 0.9258], ["O", 0.4768, 0.4761, 0.6094], ["Nb", 0.3525, 0.8423, 0.9368], ["Al", 0.5009, 0.1883, 0.9391], ["O", 0.1298, 0.3835, 0.756], ["Al", 0.4941, 0.1676, 0.6332], ["O", 0.9825, 0.0065, 0.6101], ["O", 0.6435, 0.1641, 0.6515], ["O", 0.5617, 0.9106, 0.7597], ["O", 0.9659, 0.5039, 0.9628]]}, "structure_after_r2scan": {"lattice_angstrom": [[9.228, 5.328, 0.0], [-9.228, 5.328, 0.0], [0.0, 0.0, 47.57]], "sites_fractional": [["Si", 0.0026, 0.4997, 0.5753], ["Si", 0.1657, 0.8299, 0.5755], ["Si", 0.9977, 0.9995, 0.5759], ["Si", 0.1663, 0.332, 0.5748], ["Si", 0.3317, 0.6636, 0.5752], ["Si", 0.336, 0.1649, 0.5755], ["Si", 0.498, 0.4953, 0.5759], ["Si", 0.6692, 0.83, 0.5775], ["Si", 0.4974, 0.9964, 0.5753], ["Si", 0.6668, 0.3305, 0.5767], ["Si", 0.8357, 0.6682, 0.5775], ["Si", 0.8335, 0.1663, 0.5759], ["C", 0.1669, 0.6652, 0.5619], ["C", 0.3317, 0.9971, 0.5625], ["C", 0.1675, 0.1651, 0.5634], ["C", 0.3331, 0.4984, 0.5625], ["C", 0.5011, 0.8307, 0.5639], ["C", 0.5021, 0.3316, 0.5626], ["C", 0.6668, 0.6629, 0.5638], ["C", 0.8321, 0.9995, 0.5628], ["C", 0.6658, 0.1643, 0.5632], ["C", 0.8339, 0.4996, 0.5643], ["C", 0.0001, 0.8336, 0.5632], ["C", 1.0, 0.3326, 0.5624], ["Si", 0.1666, 0.6663, 0.5227], ["Si", 0.3327, 0.9993, 0.523], ["Si", 0.1667, 0.1661, 0.5232], ["Si", 0.3332, 0.4999, 0.5229], ["Si", 0.5005, 0.8328, 0.5235], ["Si", 0.5009, 0.3332, 0.5231], ["Si", 0.6669, 0.6658, 0.5237], ["Si", 0.8327, 0.9998, 0.5233], ["Si", 0.6664, 0.1661, 0.5233], ["Si", 0.833, 0.5001, 0.5236], ["Si", 0.9998, 0.8334, 0.5233], ["Si", 0.0, 0.3333, 0.5229], ["C", 0.1667, 0.5, 0.51], ["C", 0.3333, 0.8333, 0.51], ["C", 0.1667, 1.0, 0.51], ["C", 0.3333, 0.3333, 0.51], ["C", 0.5, 0.6667, 0.51], ["C", 0.5, 0.1667, 0.51], ["C", 0.6667, 0.5, 0.51], ["C", 0.8333, 0.8333, 0.51], ["C", 0.6667, 1.0, 0.51], ["C", 0.8333, 0.3333, 0.51], ["C", 0.0, 0.6667, 0.51], ["C", 0.0, 0.1667, 0.51], ["Si", 0.1667, 0.5, 0.4702], ["Si", 0.3333, 0.8333, 0.4702], ["Si", 0.1667, 1.0, 0.4702], ["Si", 0.3333, 0.3333, 0.4702], ["Si", 0.5, 0.6667, 0.4702], ["Si", 0.5, 0.1667, 0.4702], ["Si", 0.6667, 0.5, 0.4702], ["Si", 0.8333, 0.8333, 0.4702], ["Si", 0.6667, 1.0, 0.4702], ["Si", 0.8333, 0.3333, 0.4702], ["Si", 0.0, 0.6667, 0.4702], ["Si", 0.0, 0.1667, 0.4702], ["C", 0.1667, 0.6667, 0.457], ["C", 0.3333, 0.0, 0.457], ["C", 0.1667, 0.1667, 0.457], ["C", 0.3333, 0.5, 0.457], ["C", 0.5, 0.8333, 0.457], ["C", 0.5, 0.3333, 0.457], ["C", 0.6667, 0.6667, 0.457], ["C", 0.8333, 0.0, 0.457], ["C", 0.6667, 0.1667, 0.457], ["C", 0.8333, 0.5, 0.457], ["C", 0.0, 0.8333, 0.457], ["C", 0.0, 0.3333, 0.457], ["Si", 0.1667, 0.6667, 0.4173], ["Si", 0.3333, 0.0, 0.4173], ["Si", 0.1667, 0.1667, 0.4173], ["Si", 0.3333, 0.5, 0.4173], ["Si", 0.5, 0.8333, 0.4173], ["Si", 0.5, 0.3333, 0.4173], ["Si", 0.6667, 0.6667, 0.4173], ["Si", 0.8333, 0.0, 0.4173], ["Si", 0.6667, 0.1667, 0.4173], ["Si", 0.8333, 0.5, 0.4173], ["Si", 0.0, 0.8333, 0.4173], ["Si", 0.0, 0.3333, 0.4173], ["C", 1.0, 0.5, 0.4042], ["C", 0.1667, 0.8333, 0.4042], ["C", 0.0, 0.0, 0.4042], ["C", 0.1667, 0.3333, 0.4042], ["C", 0.3333, 0.6667, 0.4042], ["C", 0.3333, 0.1667, 0.4042], ["C", 0.5, 0.5, 0.4042], ["C", 0.6667, 0.8333, 0.4042], ["C", 0.5, 1.0, 0.4042], ["C", 0.6667, 0.3333, 0.4042], ["C", 0.8333, 0.6667, 0.4042], ["C", 0.8333, 0.1667, 0.4042], ["Si", 1.0, 0.5, 0.3644], ["Si", 0.1667, 0.8333, 0.3644], ["Si", 0.0, 0.0, 0.3644], ["Si", 0.1667, 0.3333, 0.3644], ["Si", 0.3333, 0.6667, 0.3644], ["Si", 0.3333, 0.1667, 0.3644], ["Si", 0.5, 0.5, 0.3644], ["Si", 0.6667, 0.8333, 0.3644], ["Si", 0.5, 1.0, 0.3644], ["Si", 0.6667, 0.3333, 0.3644], ["Si", 0.8333, 0.6667, 0.3644], ["Si", 0.8333, 0.1667, 0.3644], ["C", 0.1667, 0.6667, 0.3511], ["C", 0.3333, 0.0, 0.3511], ["C", 0.1667, 0.1667, 0.3511], ["C", 0.3333, 0.5, 0.3511], ["C", 0.5, 0.8333, 0.3511], ["C", 0.5, 0.3333, 0.3511], ["C", 0.6667, 0.6667, 0.3511], ["C", 0.8333, 0.0, 0.3511], ["C", 0.6667, 0.1667, 0.3511], ["C", 0.8333, 0.5, 0.3511], ["C", 0.0, 0.8333, 0.3511], ["C", 0.0, 0.3333, 0.3511], ["H", 0.1667, 0.6667, 0.3286], ["H", 0.3333, 0.0, 0.3286], ["H", 0.1667, 0.1667, 0.3286], ["H", 0.3333, 0.5, 0.3286], ["H", 0.5, 0.8333, 0.3286], ["H", 0.5, 0.3333, 0.3286], ["H", 0.6667, 0.6667, 0.3286], ["H", 0.8333, 0.0, 0.3286], ["H", 0.6667, 0.1667, 0.3286], ["H", 0.8333, 0.5, 0.3286], ["H", 0.0, 0.8333, 0.3286], ["H", 0.0, 0.3333, 0.3286], ["Si", 0.9935, 0.4986, 0.9984], ["Si", 0.1659, 0.8344, 0.0014], ["Si", 0.0029, 0.0039, 0.0005], ["Si", 0.1664, 0.3379, 0.0], ["Si", 0.3345, 0.6692, 0.0012], ["Si", 0.3329, 0.1665, 0.9994], ["Si", 0.4995, 0.5033, 0.9999], ["Si", 0.6732, 0.8371, 0.9993], ["Si", 0.4982, 0.9986, 0.0005], ["Si", 0.6617, 0.3309, 0.9996], ["Si", 0.8342, 0.6687, 0.0006], ["Si", 0.8333, 0.1713, 0.9988], ["C", 0.1638, 0.6654, 0.0124], ["C", 0.3325, 0.0006, 0.0136], ["C", 0.1684, 0.17, 0.0125], ["C", 0.3336, 0.5031, 0.0141], ["C", 0.503, 0.8346, 0.0128], ["C", 0.498, 0.334, 0.0124], ["C", 0.6679, 0.6679, 0.0131], ["C", 0.8365, 0.0056, 0.0128], ["C", 0.6643, 0.1661, 0.013], ["C", 0.8296, 0.4991, 0.0126], ["C", 0.0003, 0.8353, 0.014], ["C", 0.9991, 0.3365, 0.0127], ["Si", 0.1655, 0.6654, 0.0527], ["Si", 0.3331, 0.0003, 0.053], ["Si", 0.167, 0.1672, 0.0526], ["Si", 0.3334, 0.5007, 0.0531], ["Si", 0.5011, 0.8335, 0.0527], ["Si", 0.4995, 0.3332, 0.0525], ["Si", 0.6668, 0.6667, 0.0527], ["Si", 0.834, 0.0014, 0.0525], ["Si", 0.6662, 0.1663, 0.0526], ["Si", 0.8323, 0.4994, 0.0526], ["Si", 0.9999, 0.8338, 0.0532], ["Si", 0.9997, 0.3342, 0.0524], ["C", 0.1667, 0.5, 0.066], ["C", 0.3333, 0.8333, 0.066], ["C", 0.1667, 1.0, 0.066], ["C", 0.3333, 0.3333, 0.066], ["C", 0.5, 0.6667, 0.066], ["C", 0.5, 0.1667, 0.066], ["C", 0.6667, 0.5, 0.066], ["C", 0.8333, 0.8333, 0.066], ["C", 0.6667, 1.0, 0.066], ["C", 0.8333, 0.3333, 0.066], ["C", 0.0, 0.6667, 0.066], ["C", 0.0, 0.1667, 0.066], ["Si", 0.1667, 0.5, 0.1059], ["Si", 0.3333, 0.8333, 0.1059], ["Si", 0.1667, 1.0, 0.1059], ["Si", 0.3333, 0.3333, 0.1059], ["Si", 0.5, 0.6667, 0.1059], ["Si", 0.5, 0.1667, 0.1059], ["Si", 0.6667, 0.5, 0.1059], ["Si", 0.8333, 0.8333, 0.1059], ["Si", 0.6667, 1.0, 0.1059], ["Si", 0.8333, 0.3333, 0.1059], ["Si", 0.0, 0.6667, 0.1059], ["Si", 0.0, 0.1667, 0.1059], ["C", 0.1667, 0.6667, 0.1191], ["C", 0.3333, 0.0, 0.1191], ["C", 0.1667, 0.1667, 0.1191], ["C", 0.3333, 0.5, 0.1191], ["C", 0.5, 0.8333, 0.1191], ["C", 0.5, 0.3333, 0.1191], ["C", 0.6667, 0.6667, 0.1191], ["C", 0.8333, 0.0, 0.1191], ["C", 0.6667, 0.1667, 0.1191], ["C", 0.8333, 0.5, 0.1191], ["C", 0.0, 0.8333, 0.1191], ["C", 0.0, 0.3333, 0.1191], ["Si", 0.1667, 0.6667, 0.1588], ["Si", 0.3333, 0.0, 0.1588], ["Si", 0.1667, 0.1667, 0.1588], ["Si", 0.3333, 0.5, 0.1588], ["Si", 0.5, 0.8333, 0.1588], ["Si", 0.5, 0.3333, 0.1588], ["Si", 0.6667, 0.6667, 0.1588], ["Si", 0.8333, 0.0, 0.1588], ["Si", 0.6667, 0.1667, 0.1588], ["Si", 0.8333, 0.5, 0.1588], ["Si", 0.0, 0.8333, 0.1588], ["Si", 0.0, 0.3333, 0.1588], ["C", 1.0, 0.5, 0.1719], ["C", 0.1667, 0.8333, 0.1719], ["C", 0.0, 0.0, 0.1719], ["C", 0.1667, 0.3333, 0.1719], ["C", 0.3333, 0.6667, 0.1719], ["C", 0.3333, 0.1667, 0.1719], ["C", 0.5, 0.5, 0.1719], ["C", 0.6667, 0.8333, 0.1719], ["C", 0.5, 1.0, 0.1719], ["C", 0.6667, 0.3333, 0.1719], ["C", 0.8333, 0.6667, 0.1719], ["C", 0.8333, 0.1667, 0.1719], ["Si", 1.0, 0.5, 0.2117], ["Si", 0.1667, 0.8333, 0.2117], ["Si", 0.0, 0.0, 0.2117], ["Si", 0.1667, 0.3333, 0.2117], ["Si", 0.3333, 0.6667, 0.2117], ["Si", 0.3333, 0.1667, 0.2117], ["Si", 0.5, 0.5, 0.2117], ["Si", 0.6667, 0.8333, 0.2117], ["Si", 0.5, 1.0, 0.2117], ["Si", 0.6667, 0.3333, 0.2117], ["Si", 0.8333, 0.6667, 0.2117], ["Si", 0.8333, 0.1667, 0.2117], ["C", 0.1667, 0.6667, 0.225], ["C", 0.3333, 0.0, 0.225], ["C", 0.1667, 0.1667, 0.225], ["C", 0.3333, 0.5, 0.225], ["C", 0.5, 0.8333, 0.225], ["C", 0.5, 0.3333, 0.225], ["C", 0.6667, 0.6667, 0.225], ["C", 0.8333, 0.0, 0.225], ["C", 0.6667, 0.1667, 0.225], ["C", 0.8333, 0.5, 0.225], ["C", 0.0, 0.8333, 0.225], ["C", 0.0, 0.3333, 0.225], ["H", 0.1667, 0.6667, 0.2475], ["H", 0.3333, 0.0, 0.2475], ["H", 0.1667, 0.1667, 0.2475], ["H", 0.3333, 0.5, 0.2475], ["H", 0.5, 0.8333, 0.2475], ["H", 0.5, 0.3333, 0.2475], ["H", 0.6667, 0.6667, 0.2475], ["H", 0.8333, 0.0, 0.2475], ["H", 0.6667, 0.1667, 0.2475], ["H", 0.8333, 0.5, 0.2475], ["H", 0.0, 0.8333, 0.2475], ["H", 0.0, 0.3333, 0.2475], ["Al", 0.6805, 0.8924, 0.6713], ["Nb", 0.2325, 0.6983, 0.838], ["O", 0.8408, 0.6112, 0.8109], ["O", 0.0168, 0.8367, 0.6546], ["Al", 0.6286, 0.2478, 0.7611], ["Al", 0.5553, 0.7702, 0.8381], ["O", 0.358, 0.9019, 0.8403], ["O", 0.4791, 0.9848, 0.9661], ["O", 0.6861, 0.8228, 0.6109], ["O", 0.3167, 0.6568, 0.6101], ["Nb", 0.314, 0.3124, 0.9021], ["O", 0.1763, 0.0684, 0.7476], ["O", 0.8561, 0.6883, 0.9658], ["O", 0.6781, 0.1702, 0.8582], ["O", 0.742, 0.7573, 0.6667], ["O", 0.1702, 0.144, 0.9164], ["O", 0.6382, 0.9658, 0.7029], ["O", 0.1617, 0.677, 0.9242], ["O", 0.1794, 0.3588, 0.9664], ["Nb", 0.8141, 0.3058, 0.6419], ["O", 0.482, 0.1514, 0.7391], ["O", 0.2246, 0.0523, 0.6969], ["O", 0.8486, 0.1826, 0.6106], ["O", 0.095, 0.5327, 0.711], ["Al", 0.3333, 0.5064, 0.9526], ["O", 0.8436, 0.014, 0.6533], ["O", 0.8866, 0.5105, 0.6546], ["Nb", 0.0854, 0.108, 0.7193], ["Al", 0.8919, 0.7487, 0.8984], ["Al", 0.0256, 0.5386, 0.9007], ["Al", 0.183, 0.0118, 0.6613], ["O", 0.579, 0.7542, 0.8718], ["O", 0.9116, 0.352, 0.9089], ["Al", 0.7764, 0.6764, 0.838], ["O", 0.3141, 0.3388, 0.8616], ["Al", 0.6569, 0.8564, 0.901], ["O", 0.6032, 0.1685, 0.7953], ["Al", 0.9433, 0.4934, 0.6905], ["O", 0.6529, 0.3161, 0.9647], ["O", 0.9025, 0.7671, 0.8631], ["O", 0.334, 0.9887, 0.6516], ["O", 0.5972, 0.9277, 0.8171], ["O", 0.7723, 0.0367, 0.8961], ["Nb", 0.4642, 0.3738, 0.836], ["Nb", 0.3455, 0.3432, 0.6382], ["O", 0.3332, 0.0007, 0.9248], ["O", 0.3693, 0.6473, 0.8297], ["O", 0.4825, 0.4471, 0.8001], ["O", 0.6324, 0.5073, 0.8519], ["Al", 0.3105, 0.04, 0.7285], ["O", 0.1621, 0.8287, 0.9663], ["O", 0.2946, 0.8608, 0.7249], ["O", 0.1614, 0.8107, 0.6099], ["O", 0.6978, 0.4403, 0.765], ["O", 0.3525, 0.171, 0.6098], ["Al", 0.8349, 0.8441, 0.6318], ["Al", 0.8973, 0.7756, 0.6855], ["O", 0.0068, 0.3266, 0.6496], ["Al", 0.8481, 0.8414, 0.9489], ["O", 0.3372, 0.6695, 0.9657], ["O", 0.6923, 0.7604, 0.8189], ["O", 0.3835, 0.6651, 0.7207], ["Al", 0.9932, 0.1565, 0.6338], ["Al", 0.171, 0.0148, 0.9413], ["O", 0.6816, 0.7175, 0.7655], ["O", 0.9137, 0.37, 0.7855], ["O", 0.0253, 0.6721, 0.756], ["Al", 0.0104, 0.6739, 0.6321], ["O", 0.1108, 0.6434, 0.8076], ["Al", 0.1645, 0.4923, 0.6334], ["O", 0.9569, 0.6643, 0.7015], ["Al", 0.9269, 0.242, 0.7618], ["Al", 0.5862, 0.5232, 0.7689], ["O", 0.86, 0.6896, 0.6125], ["Al", 0.7744, 0.1544, 0.7116], ["Nb", 0.6905, 0.8809, 0.7832], ["O", 0.0113, 0.5061, 0.6105], ["O", 0.4894, 0.8331, 0.9177], ["Nb", 0.5464, 0.0812, 0.8299], ["O", 0.9016, 0.5955, 0.9116], ["O", 0.332, 0.1502, 0.9644], ["O", 0.7025, 0.8439, 0.9659], ["O", 0.7637, 0.2241, 0.744], ["O", 0.9327, 0.1553, 0.7248], ["O", 0.4634, 0.289, 0.6558], ["O", 0.0115, 0.9944, 0.9656], ["Al", 0.0057, 0.6822, 0.9448], ["O", 0.2158, 0.3045, 0.7052], ["O", 0.4476, 0.193, 0.8359], ["Nb", 0.276, 0.4629, 0.7303], ["O", 0.4787, 0.9912, 0.6099], ["O", 0.1176, 0.595, 0.8683], ["O", 0.1611, 0.3317, 0.6098], ["O", 0.1726, 0.6638, 0.6512], ["O", 0.1569, 0.1577, 0.6495], ["O", 0.7631, 0.7841, 0.9155], ["Nb", 0.9269, 0.5492, 0.7855], ["Al", 0.1161, 0.6964, 0.7244], ["O", 0.486, 0.5087, 0.9661], ["O", 0.8348, 0.1937, 0.9653], ["O", 0.4685, 0.3035, 0.9153], ["O", 0.8558, 0.0586, 0.7775], ["O", 0.5006, 0.8295, 0.6566], ["O", 0.6505, 0.1968, 0.9213], ["O", 0.3178, 0.4754, 0.9165], ["O", 0.9448, 0.9282, 0.7054], ["O", 0.6648, 0.3131, 0.6116], ["O", 0.8234, 0.3032, 0.6877], ["Al", 0.8094, 0.3142, 0.9443], ["O", 0.4326, 0.4619, 0.7457], ["Nb", 0.3511, 0.8253, 0.6377], ["Al", 0.4687, 0.8506, 0.7267], ["Al", 0.755, 0.185, 0.8938], ["O", 0.3007, 0.4741, 0.6535], ["O", 0.0213, 0.8515, 0.9258], ["O", 0.4759, 0.4729, 0.6098], ["Nb", 0.3498, 0.8379, 0.9376], ["Al", 0.4964, 0.185, 0.9393], ["O", 0.1261, 0.3622, 0.756], ["Al", 0.4898, 0.1599, 0.6331], ["O", 0.981, 0.0015, 0.6105], ["O", 0.6379, 0.1563, 0.6518], ["O", 0.5559, 0.8908, 0.7595], ["O", 0.964, 0.5011, 0.9633]]}, "definitions": "The barrier for holes is the channel's valence edge less the insulator's, and that for electrons is the insulator's conduction edge less the channel's. By our own rule, the glass's valence edge passes over one filled level for every 20 anions, which in oxides usually puts it 0.2 to 0.7 eV under the highest, and with nitrogen can put it further. Its conduction edge passes over up to as many empty levels that are spread over fewer than ten atoms.", "run_times": ["r²SCAN and HSE06 on the channel's crystal (8 atoms): 8 s on 16 vCPUs (Intel Xeon).", "melt, quench and vibrations of the glass with PET-MAD, 6 runs (112 atoms): 2,189 to 4,916 s each on 4 vCPUs (AMD EPYC).", "r²SCAN relaxation of the glass in the DFT code, 6 runs (112 atoms): 214 to 673 s each on 16 vCPUs (AMD EPYC, Intel Xeon).", "levels of the glass in the DFT code, once with HSE06 and twice with dielectric-dependent PBE0, 6 runs (112 atoms): 176 to 560 s each on 16 vCPUs (AMD EPYC, Intel Xeon).", "melt and quench of the insulator on the channel with PET-MAD, 10 runs (292 atoms): 1,236 to 1,705 s each on 16 vCPUs (AMD EPYC, Intel Xeon).", "r²SCAN relaxation of the stack in the DFT code, 10 runs (388 atoms): 157 to 416 s each on 16 vCPUs (AMD EPYC, Intel Xeon)."]}